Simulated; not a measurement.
{"formula": "BaLa3Ir", "space_group": "C2/m", "property": "relaxed structure and formation energy", "method": {"name": "r²SCAN", "program": "our DFT code", "known_error": "On alloys and other crystals with few anions or none in our tests, it missed measured formation enthalpies by 0.05 eV per atom and volumes by 1.5% on average. Its competing phases and elements may have used any of our builds. Put on one zero, their energies agreed within 0.13 meV per atom in nine of ten, but about one magnetic run in fifty ended in another state."}, "notes": ["A learned potential took the relaxation's first steps, and DFT finished it. No distortion of lower symmetry was looked for, except any that an order of spins or orbitals brings, so the crystal may be unstable against one.", "The values with spin–orbit coupling rest on a further run, with no atom moved and the spins started along c. All the others leave it out. In our tests on six compounds, our DFT code and VASP differed by 0.01 eV per atom on average in the coupling's effect on the formation energy.", "The hull is built from a list of measured and predicted phases of these elements, in the same method. Most of those were relaxed by a learned potential and then loosely by DFT, which in a few left the potential's cell as it was.", "In our tests the cohesive energies of 22 transition metals missed by 0.4 eV per atom on average, and a compound carries its elements' errors in proportion.", "The states at the Fermi level are averaged over about 0.1 eV.", "A label such as La1 counts that element's sites, in the structure's order.", "The formation energy is relative to bcc Ba, double hcp La and fcc Ir.", "Our list of phases has no other structure of this formula, so none was compared.", "r²SCAN can give a metal moments that are too large, or that the real one lacks, and can choose the wrong order."], "caution": "Some of these results are doubtful; see the notes after them.", "structure": {"cell": {"a": 13.38, "b": 5.885, "c": 11.572, "beta": 117.01}, "sites": [["Ba", "4i", 0.1194, 0, 0.4307], ["La", "4i", 0.1404, 0, 0.9456], ["La", "4i", 0.3725, 0, 0.3131], ["La", "4i", 0.3823, 0, 0.8279], ["Ir", "4i", 0.3834, 0, 0.0779]], "relaxed_in": "r²SCAN", "before_relaxation": {"source": "a calculated one from the Alexandria database", "space_group": "C2/m", "cell": {"a": 13.252, "b": 5.865, "c": 11.502, "beta": 117.16}, "sites": [["Ba", "4i", 0.1165, 0, 0.4278], ["La", "4i", 0.1362, 0, 0.9441], ["La", "4i", 0.371, 0, 0.3123], ["La", "4i", 0.3785, 0, 0.825], ["Ir", "4i", 0.3831, 0, 0.0778]]}}, "values": {"formation_energy_eV_per_atom": -0.37, "energy_above_hull_meV_per_atom": 58, "cohesive_energy_eV_per_atom": 4.56, "band_gap_eV": 0.0, "states_at_fermi_level_per_eV_per_atom": 0.85, "unenhanced_sommerfeld_coefficient_mJ_per_K2_per_mol_of_atoms": 2.01, "density_g_per_cm3": 6.11, "volume_Å3_per_atom": 40.59, "magnetic_order": "antiferromagnetic", "kind_of_order_is_decided_in_this_method": true, "net_moment_μB_per_formula_unit": 0.0, "formation_energy_with_spin_orbit_eV_per_atom": -0.356, "band_gap_with_spin_orbit_eV": 0.0, "states_at_fermi_level_with_spin_orbit_per_eV_per_atom": 0.87, "dimensions_of_bonding": 3, "is_polar": false, "nearest_neighbours_Å": {"La–Ir": 2.79, "Ba–La": 4.14}, "neighbours": {"Ba": "9 La at 4.14 to 4.34 Å and 3 Ba (1 at 4.18 and 2 at 4.28 Å)", "La1": "3 Ir (1 at 2.90 and 2 at 2.96 Å), 10 La at 3.94 to 4.26 Å and 1 Ba at 4.16 Å", "La2": "1 Ir at 2.79 Å, 7 La at 3.97 to 4.28 Å and 5 Ba (2 at 4.14, 2 at 4.16 and 1 at 4.18 Å)", "La3": "2 Ir at 2.81 and 2.89 Å (97° apart), 9 La at 3.79 to 4.28 Å and 3 Ba (2 at 4.19 and 1 at 4.34 Å)", "Ir": "6 La at 2.79 to 2.96 Å [octahedron, angles 83 to 99°]"}, "energy_above_that_mixture_meV_per_atom": 58}, "notes_on_the_results": {"notes": ["In its magnetic order, a distortion shifts atoms by up to 0.03 Å, which is averaged out in the structure that is given."]}, "run_times": {"relaxation_and_ground_state": ["The learned potential PET-MAD, first guess at the structure, which DFT may not use (10 atoms): 14 s on 4 vCPUs (AMD EPYC).", "Our DFT code, r²SCAN single point, 2 runs (10 atoms): 38 s (100 k-points, light settings) and 85 s (24 k-points, spin-polarised) on 4 vCPUs (Intel Xeon).", "Our DFT code, r²SCAN single point, 14 runs (spin-polarised, light settings): from 25 s (20 atoms, 48 k-points) to 3.8 min (20 atoms, 50 k-points) on 16 vCPUs, summing to 26 min.", "Our DFT code, r²SCAN relaxation, 4 runs (spin-polarised): from 95 s (10 atoms, 100 k-points, 6 steps) to 6.8 min (20 atoms, 56 k-points, 6 steps) on 16 vCPUs (Intel Xeon), summing to 17 min.", "Our DFT code, r²SCAN single point with band energies (20 atoms, 140 k-points, bands at 184 k-points, spin-polarised): 6.3 min on 16 vCPUs (AMD EPYC).", "Our DFT code, r²SCAN single point with density of states (20 atoms, 24 k-points, 192-point k-mesh for the density of states, spin-polarised): 97 s on 16 vCPUs (AMD EPYC).", "Our DFT code, r²SCAN+SOC single point with density of states (20 atoms, 24 k-points, 192-point k-mesh for the density of states): 5.9 min on 16 vCPUs (AMD EPYC).", "Together these used 15 vCPU-hours."]}}